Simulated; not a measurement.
{"formula": "MgAg", "space_group": "Pnma", "property": "plasma frequency and Fermi velocity", "method": {"name": "r²SCAN", "program": "The DFT code and BoltzTraP2 26.3.1", "known_error": "In our tests on 28 metals, its plasma frequencies missed the measured ones by 13% in the median and were mostly too high, most of all in the magnets Fe and FeSn, at 1.7 and 2.6 times the measured."}, "notes": ["BoltzTraP2 interpolated the bands from 1530 irreducible k-points. The sums over the Fermi surface are at 300 K, without spin–orbit coupling. The plasma frequency is Drude's, unscreened. All electrons are taken to have one mean free path λ, which isn't calculated. Correlations that make electrons heavier are left out."], "structure": {"cell": {"a": 5.314, "b": 4.784, "c": 5.718}, "sites": [["Mg", "4c", 0.1198, 0.25, 0.1228], ["Ag", "4c", 0.0906, 0.25, 0.6282]], "relaxed_in": "r²SCAN", "starting_structure": "a calculated one from the Open Quantum Materials Database"}, "values": {"plasma_frequency_eV": 7.17, "rms_fermi_velocity_1e5_m_per_s": 11.0, "resistivity_times_mean_free_path_1e-16_ohm_m2": 11.3, "lowest_plasma_frequency_eV": 6.3, "highest_plasma_frequency_eV": 8.14, "resistivity_times_mean_free_path_along_best_axis_1e-16_ohm_m2": 9.37, "resistivity_times_mean_free_path_along_worst_axis_1e-16_ohm_m2": 13.6}, "ground_state": {"method": "r²SCAN", "program": "dft", "energy_above_hull_meV_per_atom": 42, "magnetic_order": "none"}, "notes_on_the_results": {"notes": ["The plasma frequency is 8.14 eV along b, 6.96 along c and 6.30 along a, with a root mean square of 7.17. On their own k-mesh, these sums have 0.30 states per eV and atom at the Fermi level.", "The resistivity times λ is 9.37 × 10⁻¹⁶ Ω m² along b, 11.9 along c and 13.6 along a, with a harmonic mean of 11.3.", "The remaining notes are on the crystal's structure and ground state.", "The crystal lies 42 meV per atom above another structure of this formula, a measured one (COD 1509456) in space group Pm-3m."]}, "run_times": {"this_property": ["r²SCAN single point with band energies (8 atoms, 300 k-points, bands at 100 k-points): 22 s on 4 vCPUs (Intel Xeon).", "r²SCAN single point with band energies, 7 runs (8 atoms, 300 k-points): from 7 s to 23 s (both of those: bands at 320 k-points) on 16 vCPUs, summing to 1.7 min.", "BoltzTraP2, band interpolation and Boltzmann transport, 4 runs (8 atoms, 4 bands): from 10 s (250 irreducible k-points) to 17 s (1,530 irreducible k-points) on 4 vCPUs (Intel Xeon), summing to 49 s.", "Together these used 31 vCPU-minutes."]}}